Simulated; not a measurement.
{"material": "amorphous Fe₅₇B₂₀Hf₁₃W₁₀", "nominal_atomic_percent": {"B": 20.0, "Fe": 57.0, "Hf": 13.0, "W": 10.0}, "how_its_cells_were_made": "The learned potential PET-OMat-S 1.0 cooled 4 melts of about 100 atoms (starting temperature 4400 to 4500 K) at 120 K/ps, with its pressure corrected to DFT's, to 45% of their starting temperature, and then to 300 K in a few ps. VASP, in r²SCAN at one k-point, with collinear spin from a ferromagnetic start, then relaxed each glass's atoms and volume at 0 K. So fast a quench leaves more disorder than a real glass has, and the composition may really crystallise or unmix.", "cell": "Number 2 of 4. One cell's values scatter about the glass's.", "atoms_in_the_cell": {"B": 20, "Fe": 57, "Hf": 13, "W": 10}, "structure": {"method": "A learned potential's quench, relaxed in r²SCAN by VASP.", "cubic_cell_side_angstrom": 10.664, "positions_angstrom": {"B": [[2.79, 8.93, 9.17], [7.6, 8.3, 5.37], [1.78, 3.31, 5.7], [7.19, 2.89, 3.1], [0.36, 6.34, 3.01], [8.93, 0.26, 2.84], [1.46, 8.84, 6.26], [2.29, 0.72, 3.63], [3.18, 2.03, 2.96], [3.46, 10.14, 1.16], [8.64, 0.73, 4.52], [3.05, 5.22, 0.36], [5.44, 0.49, 4.96], [6.69, 7.51, 1.9], [4.92, 3.47, 5.17], [3.78, 1.84, 9.18], [3.98, 8.58, 3.74], [7.57, 7.73, 3.63], [6.24, 4.45, 5.68], [7.51, 5.67, 8.83]], "Fe": [[4.27, 10.36, 9.91], [4.23, 0.07, 3.19], [7.68, 5.9, 2.75], [7.85, 4.74, 7.05], [9.63, 6.44, 8.35], [3.0, 7.6, 7.58], [9.38, 0.89, 6.34], [7.69, 9.37, 1.76], [9.18, 2.31, 3.27], [0.4, 4.61, 7.73], [5.11, 2.26, 3.46], [4.44, 5.69, 5.34], [2.25, 9.27, 2.63], [6.28, 8.32, 10.66], [9.26, 10.26, 8.31], [5.46, 7.05, 3.53], [1.27, 4.74, 1.67], [6.75, 3.98, 9.78], [0.0, 2.18, 8.37], [1.25, 5.31, 4.75], [5.79, 6.0, 7.23], [1.56, 9.39, 0.1], [0.78, 8.93, 8.37], [10.55, 0.59, 10.18], [7.95, 4.29, 4.45], [8.19, 4.02, 1.53], [5.78, 1.74, 9.75], [5.67, 4.56, 3.45], [3.33, 7.83, 0.19], [3.82, 1.59, 0.65], [6.16, 9.31, 3.7], [2.7, 7.4, 5.12], [9.92, 8.96, 6.26], [6.98, 0.81, 3.31], [3.08, 9.99, 7.41], [9.33, 7.59, 2.44], [10.41, 9.86, 1.89], [0.63, 8.16, 4.13], [9.97, 4.6, 3.21], [2.77, 9.84, 5.01], [5.5, 5.67, 1.27], [3.56, 3.77, 1.78], [0.88, 7.64, 1.47], [10.49, 2.85, 1.19], [5.74, 0.19, 1.24], [3.2, 4.03, 4.14], [0.81, 6.94, 6.81], [4.97, 8.65, 8.54], [2.07, 0.57, 9.31], [9.93, 5.82, 1.0], [6.85, 6.36, 5.22], [2.42, 2.42, 7.72], [6.85, 2.31, 5.35], [4.26, 3.76, 10.07], [7.66, 6.36, 0.14], [8.83, 9.31, 4.08], [4.8, 8.61, 1.79]], "Hf": [[8.3, 1.27, 0.68], [9.38, 6.49, 5.18], [9.42, 4.15, 9.71], [5.18, 3.35, 7.56], [3.04, 6.44, 2.62], [4.9, 6.2, 9.49], [2.77, 5.0, 7.14], [9.45, 8.53, 10.39], [5.09, 8.49, 5.94], [1.35, 6.38, 9.71], [7.86, 1.99, 8.06], [7.58, 7.87, 7.81], [9.97, 3.26, 5.8]], "W": [[1.82, 3.3, 10.14], [5.17, 0.58, 7.36], [7.28, 10.36, 6.08], [5.9, 2.97, 1.25], [1.12, 2.76, 3.58], [0.96, 0.39, 6.8], [1.63, 1.06, 1.48], [0.26, 0.28, 4.22], [6.91, 10.27, 9.34], [3.41, 1.71, 5.41]]}}, "density": {"method": "The volume that VASP's r²SCAN gave after the learned potential's quench.", "known_error": "Against 31 measured amorphous metals it was 3% high on average, and its root-mean-square error in a change was 9%.", "g_per_cm3": 10.3}}